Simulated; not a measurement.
{"formula": "CoN", "space_group": "F-43m", "property": "vacancy", "of": {"defect": "N vacancy", "charge": 0}, "method": {"name": "r²SCAN supercell, relaxed in a fixed cell", "program": "our DFT code", "known_error": "In 25 pure metals the vacancy's energy was 0.3 eV from the measured one on average and up to 1.1 eV off; no alloy or metallic compound was checked, and of magnetic compounds only two oxides, whose O vacancies were 0.3 and 0.9 eV too high."}, "notes": ["It is in an antiferromagnetic supercell of 72 atoms that repeats every 9.4 Å.", "The remaining notes are on the crystal's structure and ground state.", "r²SCAN can give a metal moments that are too large, or that the real one lacks, and can choose the wrong order.", "r²SCAN puts the magnetic metals Cr, Fe and Co too low in energy beside many of their compounds, so this crystal's energy above the hull may be too high."], "caution": "Some of these results are doubtful; see the notes after them.", "values": {"formation_energy_with_its_atom_put_in_its_element_eV": 0.73, "the_same_with_no_atom_moved_eV": 1.15, "element_as": "N₂ molecules", "change_of_net_moment_muB": 0.3}, "structure": {"cell": {"a": 4.252}, "sites": [["Co", "4a", 0, 0, 0], ["N", "4c", 0.25, 0.25, 0.25]], "relaxed_in": "r²SCAN", "starting_structure": "a calculated one from the Materials Project"}, "ground_state": {"method": "r²SCAN", "program": "our DFT code", "energy_above_hull_meV_per_atom": 119, "magnetic_order": "antiferromagnetic"}, "repeats": [{"of": "a vacancy", "report": ["Vacancy of N, by VASP in r²SCAN, with the atoms where our DFT code left them: 0.72 eV, against N₂ molecules. It has a net moment of 0.41 μB. The repeat's moment is on the relaxation's k-points, where our DFT code's is 0.41 μB.", "It ran on the relaxation's k-points, where it gave 0.68 eV, and takes the first calculation's correction for finer ones. Its own bands weren't checked for crowding by electrons or holes.", "The repeat keeps the first calculation's atoms and supercell, so it doesn't show whether a lower form was missed, or test the supercell's size."]}], "notes_on_the_results": {"notes": ["Relaxing moves the nearest atoms: 4 Co by 0.10 Å inwards.", "A learned potential (PET-OMat) finds the crystal itself ready to distort, which may be its own error, so DFT started from the undistorted crystal. Other minima weren't looked for, and one may be lower.", "The crystal lies above a mixture that has elemental N, so N's chemical potential in it may be above the element's, which would raise the energy by as much.", "The remaining notes are on the crystal's structure and ground state.", "In its magnetic order, a distortion strains the crystal by up to 1.9%, which is averaged out in the structure that is given."]}, "run_times": {"this_property": ["The learned potential PET-OMat, relaxations of a supercell with a vacancy (71 atoms, 1 defect position): 39 s on 16 vCPUs (AMD EPYC).", "Our DFT code, r²SCAN relaxation in a fixed cell, 2 runs (3×3×3 k-mesh, spin-polarised): 3.8 min (72 atoms, 5 steps) and 5.3 min (71 atoms, 7 steps) on 16 vCPUs (AMD EPYC).", "Our DFT code, r²SCAN single point, 2 runs (spin-polarised): 35 s (4 atoms, 3,888 k-points) and 2.5 min (71 atoms, 3×3×3 k-mesh) on 16 vCPUs (AMD EPYC).", "Our DFT code, r²SCAN single point (4 atoms, 486 k-points, spin-polarised): 22 s on 4 vCPUs (AMD EPYC).", "Our DFT code, r²SCAN single point (71 atoms, 6×6×6 k-mesh, spin-polarised): 6.9 min on 32 vCPUs (AMD EPYC).", "Together these used 7.1 vCPU-hours.", "Its runs, timed or not, include those on the perfect crystal, but not any shared ones behind its element's energy."]}}